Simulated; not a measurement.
{"formula": "SrHf3N4", "space_group": "P6_3/mmc", "property": "electric field gradients and quadrupole couplings", "method": {"name": "r²SCAN", "program": "dft", "known_error": "In our tests on 74 crystals, 83 quadrupole couplings of various elements lay typically 10% from the measured ones, and within 25% four times in five, though small ones can be far off."}, "notes": ["The gradients are for atoms at rest. Vzz is the tensor's principal value of largest size. A coupling is the size of eQVzz/h, for the isotope's tabulated quadrupole moment Q (Stone, IAEA, INDC(NDS)-0833, 2021). A site's number counts its element's sites in the structure's order.", "Spin–orbit coupling is left out, which can move the gradients at and beside Hf. In our tests it moved some heavy elements' by next to nothing, and Bi's in Bi₂Se₃ by over half."], "caution": "Some of these results are doubtful; see the notes after them.", "structure": {"cell": {"a": 3.255, "c": 22.298}, "sites": [["Sr", "2c", "1/3", "2/3", 0.25], ["Hf", "2a", 0, 0, 0], ["Hf", "4f", "1/3", "2/3", 0.6179], ["N", "4e", 0, 0, 0.1689], ["N", "4f", "1/3", "2/3", 0.0582]], "relaxed_in": "r²SCAN", "starting_structure": "a calculated one from the Alexandria database"}, "values": {"sites": {"Sr": {"Vzz_1e21_V_per_m2": -15.6, "asymmetry": 0.0, "isotope": "87Sr", "quadrupole_coupling_size_MHz": 115, "highest_NQR_line_MHz": 19.2}, "Hf1": {"Vzz_1e21_V_per_m2": 0.38, "asymmetry": 0.0, "isotope": "177Hf", "quadrupole_coupling_size_MHz": 31.1, "highest_NQR_line_MHz": 6.66}, "Hf2": {"Vzz_1e21_V_per_m2": 5.89, "asymmetry": 0.0, "isotope": "177Hf", "quadrupole_coupling_size_MHz": 480, "highest_NQR_line_MHz": 103}, "N1": {"Vzz_1e21_V_per_m2": 0.54, "asymmetry": 0.0, "Vzz_axis": "along c", "isotope": "14N", "quadrupole_coupling_size_MHz": 0.266, "highest_NQR_line_MHz": 0.199}, "N2": {"Vzz_1e21_V_per_m2": -0.56, "asymmetry": 0.0, "Vzz_axis": "along c", "isotope": "14N", "quadrupole_coupling_size_MHz": 0.274, "highest_NQR_line_MHz": 0.206}}}, "ground_state": {"method": "r²SCAN", "program": "dft", "energy_above_hull_meV_per_atom": 14, "magnetic_order": "none"}, "notes_on_the_results": {"notes": ["By Löwdin's projections, N1's p orbital along the axis of Vzz holds 1.40 electrons, and the two across it 1.42 each on average; N2's p orbital along the axis of Vzz holds 1.43 electrons, and the two across it 1.42 each on average. These counts move charge from anions to cations, so they compare only between sites with like neighbours, and to about 0.03 electron. In our tests an imbalance of under 0.2 electron followed the gradient poorly.", "At Sr, Hf1 and Hf2, a coarser mesh of k-points may change the gradient by up to a quarter, or by 0.04 × 10²¹ V/m² where it is small."]}, "run_times": {"this_property": ["r²SCAN single point with electric field gradients (16 atoms, 1,089 k-points): 14 s on 16 vCPUs (AMD EPYC).", "r²SCAN single point with electric field gradients (16 atoms, 675 k-points): 26 s on 4 vCPUs (AMD EPYC).", "r²SCAN single point (16 atoms, 675 k-points): 44 s on 4 vCPUs (AMD EPYC).", "Together these used 8.4 vCPU-minutes."]}}